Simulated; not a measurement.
{"series": "Core levels of the products of the adsorption of the halogens on bare Co(0001)", "what_changes": "the halogen", "about": "These values are gathered from the members' own records, and the series may have further members that aren't given here. A pair of members is compared in the methods that have both. The methods disagree on it if two put it in opposite orders, each by more than any stated margin, and it's otherwise too close to tell if one is within that margin. Signs are counted likewise. A percentage is null where the mean size is within the margin. Agreement between methods doesn't show that they're right.", "quantities": [{"quantity": "shift of the named atom's line from the free molecule's, in eV", "methods_and_checks": ["Plane-wave PAW DFT in VASP 6.6.1, as the difference of total energies with and without a core hole, corrected on a surface for the hole's periodic images. Each functional takes the same structure, which r²SCAN+rVV10 in our DFT code relaxed, mostly from a learned potential's proposal. Each element's binding energies are tied to one measured line, so the functionals' agreement on their size shows little, and it's their changes between members that test them. The runs have a frozen core, and on our test molecules r²SCAN's 2p shifts of Al, Si, P and S were on average 6 to 7% larger than all-electron PySCF's, by up to 0.6 eV, and some metals' were off by as large a share or more. A small shift whose initial- and final-state parts nearly cancel can be off by a larger one. A member with unlike atoms of an element gives the sort that its note names. Unless the quantity names an element, that atom can be of another element from one member to the next, as the one that binds comes first. Outside metals each face has its own zero, its vacuum level, so a change of binding energy between faces includes that of their potentials, and spectra wouldn't show it as it stands. Members can differ in their site and coverage, and their own records have the known errors."], "members": [{"member": "F2", "note": "1s of F, bonded to 3 Co of the surface; counted from free F2's F bonded to F; its sort is unchecked against measurements", "r²SCAN": -7.99, "RPBE": -8.13, "PBEsol": -7.88}, {"member": "Cl2", "note": "2p3/2 of Cl, bonded to 3 Co of the surface; counted from free Cl2's Cl bonded to Cl", "r²SCAN": -4.24, "RPBE": -4.34, "PBEsol": -4.08}, {"member": "Br2", "note": "3d5/2 of Br, bonded to 3 Co of the surface; counted from free Br2's Br bonded to Br", "r²SCAN": -3.43, "RPBE": -3.49, "PBEsol": -3.27}], "agreement": {"margin": 0.1, "all methods": {"on_each_member's_sign": {"agree": 3, "disagree": 0}, "on_each_pair's_order": {"agree": 3, "disagree": 0}}, "RPBE against r²SCAN": {"on_each_member's_sign": {"agree": 3, "disagree": 0}, "on_each_pair's_order": {"agree": 3, "disagree": 0}, "mean_difference": -0.1, "mean_absolute_difference_as_percent_of_the_mean_size": 1.9, "mean_absolute_difference_in_changes_between_members_as_percent_of_their_mean_size": 1.8}, "PBEsol against r²SCAN": {"on_each_member's_sign": {"agree": 3, "disagree": 0}, "on_each_pair's_order": {"agree": 3, "disagree": 0}, "mean_difference": 0.143, "mean_absolute_difference_as_percent_of_the_mean_size": 2.7, "mean_absolute_difference_in_changes_between_members_as_percent_of_their_mean_size": 1.1}}}, {"quantity": "shift from the substrate's own line, of a surface atom that the species has changed, in eV", "methods_and_checks": ["Plane-wave PAW DFT in VASP 6.6.1, as the difference of total energies with and without a core hole, corrected on a surface for the hole's periodic images. Each functional takes the same structure, which r²SCAN+rVV10 in our DFT code relaxed, mostly from a learned potential's proposal. Each element's binding energies are tied to one measured line, so the functionals' agreement on their size shows little, and it's their changes between members that test them. The runs have a frozen core, and on our test molecules r²SCAN's 2p shifts of Al, Si, P and S were on average 6 to 7% larger than all-electron PySCF's, by up to 0.6 eV, and some metals' were off by as large a share or more. A small shift whose initial- and final-state parts nearly cancel can be off by a larger one. A member with unlike atoms of an element gives the sort that its note names. Unless the quantity names an element, that atom can be of another element from one member to the next, as the one that binds comes first. Outside metals each face has its own zero, its vacuum level, so a change of binding energy between faces includes that of their potentials, and spectra wouldn't show it as it stands. Members can differ in their site and coverage, and their own records have the known errors."], "members": [{"member": "F2", "note": "2p3/2 of surface Co bonded to 9 Co, and to F of the species; its own record has a doubt; its sort is unchecked against measurements", "r²SCAN": -0.11, "RPBE": -0.19, "PBEsol": -0.2}, {"member": "Cl2", "note": "2p3/2 of surface Co bonded to 9 Co, and to Cl of the species; its own record has a doubt", "r²SCAN": -0.18, "RPBE": -0.2, "PBEsol": -0.21}, {"member": "Br2", "note": "2p3/2 of surface Co bonded to 9 Co, and to Br of the species; its own record has a doubt", "r²SCAN": -0.15, "RPBE": -0.2, "PBEsol": -0.21}], "agreement": {"margin": 0.1, "all methods": {"on_each_member's_sign": {"agree": 3, "disagree": 0}, "on_each_pair's_order": {"agree": 0, "disagree": 0, "too_close_to_tell": 3}}, "RPBE against r²SCAN": {"on_each_member's_sign": {"agree": 3, "disagree": 0}, "on_each_pair's_order": {"agree": 0, "disagree": 0, "too_close_to_tell": 3}, "mean_difference": -0.05, "mean_absolute_difference_as_percent_of_the_mean_size": 34.1, "mean_absolute_difference_in_changes_between_members_as_percent_of_their_mean_size": null}, "PBEsol against r²SCAN": {"on_each_member's_sign": {"agree": 3, "disagree": 0}, "on_each_pair's_order": {"agree": 0, "disagree": 0, "too_close_to_tell": 3}, "mean_difference": -0.06, "mean_absolute_difference_as_percent_of_the_mean_size": 40.9, "mean_absolute_difference_in_changes_between_members_as_percent_of_their_mean_size": null}}}]}